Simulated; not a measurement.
{"film": "amorphous As₂Se₃", "guest": "Pd", "method": "Plane-wave PAW DFT in our DFT code, at Γ, in fixed periodic cells with one added atom of the guest. Many starts were proposed by a learned potential, and r²SCAN found every structure here, with a cutoff of 330 eV, coarse grids and a held total spin. Energies are single points at those structures, with a free spin and the program's search for lower electronic states, in r²SCAN, r²SCAN+rVV10 and PBEsol at 570 eV, and in HSE06 and DD-PBE0 at 510 eV. (The cutoffs are smooth, and the program's warnings quote their upper ends, 10% higher.) Another method may prefer another site, spin or path than r²SCAN's. DD-PBE0 is PBE0 with 1/ε∞ of exact exchange, here 0.13. A full shell with a wide gap was tested for a magnetic state only in r²SCAN. There is no spin–orbit coupling, and no thermal or zero-point term. A cell's highest filled and lowest empty Kohn–Sham levels are given where they lie at the guest, shifted for its images, which can put them outside the gap.", "cells": "The film is modelled by 6 periodic cells, with no surface, which were chosen from 10 for a low energy and a wide gap. First a learned NEP potential quenched them from the melt at a median rate of about 0.5 K/ps under 0.3 GPa, and the learned PET-MAD-S 1.6 annealed those. r²SCAN, in an earlier build of our DFT code, then aged each by keeping whichever of over 100 local disturbances lowered it, and r²SCAN+rVV10 relaxed it to zero stress. This record uses 2 of them.", "check_against_measurements": "We found no measured energy of solution or charge level to check these against. The charges missed their comparison: cells with Cu, Ag or Au are stablest at −1 at mid-gap, while tracers of all three drift as about +1 in the real glass. In HSE06, +1 lies under 0.1 eV higher (4% of the gap or less). The guest's Bader charge is nearly the same at both, so the glass holds the two further electrons. Ten ions' bonds in silica, two silicate glasses and As₂Se₃ were a mean of 3.7% from those in X-ray absorption, and mostly too long, which missed our mark of 3%. The measured ions have compensating charges nearby, which these lack, and six are in a glass of another composition.", "known_errors": "Cells scatter by a median 0.14 eV, and in 10 trials another seed's first search moved the stablest energy by a mean of 0.15 eV (each about 6% of a typical one), and at worst by 0.65 eV. In cells four times as large, 9 energies at charge +1 moved by a mean of 0.02 eV (about 1%), 16 at +2 by 0.10 eV (2%), and 10 at higher charges by 0.25 eV (5%), and at worst by 0.53 eV. About a tenth of charged sites have a potential that is centred away from the guest, and can be further off. VASP's r²SCAN, at the same structures, differed from 21 energies of solution by a mean of 0.04 eV (1.5%). A search twice as hard found a site over 0.1 eV lower for 16 of 81 charges, and ended that much higher for 3. Real films have rarer and deeper sites, and other defects, than a few small cells do, and their density may differ.", "film_alone": {"atoms_in_a_cell": {"As": 42, "Se": 63}, "density_g_per_cm3": 4.47, "r²SCAN_permittivity_at_Γ_as_a_median_of_three_cells": {"static": 10.57, "optical": 7.47}, "gap_at_Γ_eV": {"r²SCAN": 1.52, "r²SCAN+rVV10": 1.5, "PBEsol": 1.23, "HSE06": 2.0, "DD-PBE0": 2.0}, "flaws_summed_over_these_cells": {"As with 4 bonds": 1, "Se with 3 bonds": 2, "Se with 1 bonds": 1}}, "definitions": "An energy of solution is that of moving one atom from its own crystal (fcc Pd, relaxed in each semilocal method on a dense mesh), or from the vacuum, to the lowest site found in a cell. Any electrons go to or from the middle of that method's gap. A real contact sets another Fermi level, and each eV higher adds the charge × 1 eV, so a negative energy needn't mean that the metal dissolves. A charge is the whole cell's, and needn't be the guest's oxidation state. Its images are corrected by Kumagai and Oba's scheme. Charges from −1 to +2 were tried. A learned potential relaxed over 100 starts in a cell, in its voids and its bonds, and at each charge r²SCAN relaxed the lowest few and some others. The guest replaces no atom, so a slow reaction with the film could end lower. A charge has values only if r²SCAN leaves no loose electron, hole or spin in the film in at least half of the cells, though the film's own bonds may take up or give a pair of electrons. A level under 0 or over the gap lies in a band. Two of the film's atoms count as bonded up to 0.33 Å over their covalent radii's sum, unless both are Si, Ge, B or P and they share two or more N, O or C neighbours. A bond is listed as broken or made only if their distance also changes by over 0.5 Å, and a metal's contacts with metals, Si or Ge aren't listed.", "stablest_charge_at_mid-gap": {"r²SCAN": "0", "r²SCAN+rVV10": "0", "PBEsol": "0", "HSE06": "0", "DD-PBE0": "0"}, "its_mean_energy_of_solution_eV": {"from_its_crystal": {"r²SCAN": -0.41, "r²SCAN+rVV10": -0.43, "PBEsol": -0.51}, "from_the_free_atom": {"r²SCAN": -4.5, "r²SCAN+rVV10": -4.87, "PBEsol": -4.95, "HSE06": -3.59, "DD-PBE0": -3.82}}, "references'_moments_μB": {"an_atom_of_its_crystal": {"r²SCAN": 0.4, "r²SCAN+rVV10": 0.4, "PBEsol": 0.2}}, "mean_charge_levels_over_the_valence_edge_eV": {"r²SCAN": {"+2/0": 0.28, "0/−1": 1.14}, "r²SCAN+rVV10": {"+2/0": 0.27, "0/−1": 1.12}, "PBEsol": {"+2/0": 0.2, "0/−1": 0.86}, "HSE06": {"+2/0": 0.59, "0/−1": 1.48}, "DD-PBE0": {"+2/0": 0.57, "0/−1": 1.42}}, "methods_agree_on": {"the_stablest_charge": true, "the_sign_from_its_crystal": true, "the_sign_from_the_free_atom": true}, "by_charge": {"−1": {"mean_from_its_crystal_eV": {"r²SCAN": -0.03, "r²SCAN+rVV10": -0.06, "PBEsol": -0.26}, "mean_from_the_free_atom_eV": {"r²SCAN": -4.13, "r²SCAN+rVV10": -4.5, "PBEsol": -4.71, "HSE06": -3.11, "DD-PBE0": -3.41}, "r²SCAN_lowest_sites": {"cell 1": {"from_its_crystal_eV": -0.03, "charge_correction_in_that_eV": 0.08, "film's_bonds_changed": {"broken": {"As–Se": 1, "Se–Se": 1}, "made": {"As–Se": 1}}, "neighbours_Å": "As 2.41, As 2.42, Se 2.45, Se 2.48", "guest's_Bader_charge_e": 0.03, "cell's_moment_μB": 1.0, "guest's_Hirshfeld_moment_μB": 0.13, "atoms_within_3.6_Å_of_the_guest_xyz": "As 1.47 -1.46 -1.24; As -0.98 -1.84 1.24; Se 0.85 2.10 -0.92; Se -1.25 1.52 1.51; Se 2.56 -2.29 0.74"}, "cell 2": {"from_its_crystal_eV": -0.04, "charge_correction_in_that_eV": 0.12, "film's_bonds_changed": {"broken": {"As–Se": 2}, "made": {"As–Se": 1}}, "neighbours_Å": "As 2.41, As 2.43, Se 2.50, Se 2.52, Se 2.59", "guest's_Bader_charge_e": 0.02, "cell's_moment_μB": 1.0, "atoms_within_3.6_Å_of_the_guest_xyz": "As 0.90 2.22 0.21; As -1.32 -0.10 2.04; Se 1.06 -2.22 0.45; Se 0.82 -0.48 -2.33; Se -2.57 -0.33 0.00"}}}, "0": {"mean_from_its_crystal_eV": {"r²SCAN": -0.41, "r²SCAN+rVV10": -0.43, "PBEsol": -0.51}, "mean_from_the_free_atom_eV": {"r²SCAN": -4.5, "r²SCAN+rVV10": -4.87, "PBEsol": -4.95, "HSE06": -3.59, "DD-PBE0": -3.82}, "r²SCAN_lowest_sites": {"cell 1": {"from_its_crystal_eV": -0.23, "film's_bonds_changed": {"broken": {"Se–Se": 1}}, "neighbours_Å": "Se 2.39, Se 2.46, Se 2.50, Se 2.52, Se 3.16", "guest's_Bader_charge_e": 0.21, "cell's_moment_μB": 0, "atoms_within_3.6_Å_of_the_guest_xyz": "Se 0.04 -1.95 -1.38; Se -2.32 0.55 -0.63; Se -0.13 1.99 1.51; Se 2.19 -0.72 1.01; Se -1.58 -1.65 2.18; Se 1.68 2.43 -1.82"}, "cell 2": {"from_its_crystal_eV": -0.59, "film's_bonds_changed": {"broken": {"As–Se": 2}, "made": {"As–Se": 1}}, "neighbours_Å": "As 2.40, As 2.42, Se 2.49, Se 2.52, Se 2.60", "guest's_Bader_charge_e": 0.02, "cell's_moment_μB": 0, "atoms_within_3.6_Å_of_the_guest_xyz": "As 0.89 2.22 0.21; As -1.29 -0.07 2.05; Se 1.04 -2.22 0.44; Se 0.82 -0.46 -2.34; Se -2.59 -0.28 0.04"}}}, "+1": {"mean_from_its_crystal_eV": {"r²SCAN": 0.16, "r²SCAN+rVV10": 0.14, "PBEsol": -0.07}, "mean_from_the_free_atom_eV": {"r²SCAN": -3.94, "r²SCAN+rVV10": -4.3, "PBEsol": -4.51, "HSE06": -3.04, "DD-PBE0": -3.27}, "r²SCAN_lowest_sites": {"cell 1": {"from_its_crystal_eV": 0.28, "charge_correction_in_that_eV": 0.11, "film's_bonds_changed": "none", "neighbours_Å": "As 2.43, As 2.50, Se 2.56, Se 2.64, As 2.65", "guest's_Bader_charge_e": 0.02, "cell's_moment_μB": 1.0, "guest's_Hirshfeld_moment_μB": 0.27, "atoms_within_3.6_Å_of_the_guest_xyz": "As -0.60 -0.47 2.31; As 0.65 2.39 0.27; Se -0.80 0.20 -2.42; Se 1.80 -1.93 0.09; As -2.54 -0.05 -0.75; Se -1.45 -3.05 -1.04"}, "cell 2": {"from_its_crystal_eV": 0.03, "charge_correction_in_that_eV": 0.12, "film's_bonds_changed": {"broken": {"As–Se": 2}}, "neighbours_Å": "As 2.42, Se 2.43, Se 2.47, Se 2.62, Se 2.71", "guest's_Bader_charge_e": 0.15, "cell's_moment_μB": 1.0, "guest's_Hirshfeld_moment_μB": 0.29, "lowest_empty_level": {"over_the_film's_valence_edge_eV": 0.32, "share_on_the_guest": 0.26}, "atoms_within_3.6_Å_of_the_guest_xyz": "As 2.37 -0.48 -0.05; Se -0.56 -0.91 2.18; Se 0.50 1.19 -2.10; Se -0.51 -2.02 -1.59; Se -2.46 1.08 0.33; As -1.58 1.32 2.61; Se 3.08 1.76 0.30"}}}, "+2": {"mean_from_its_crystal_eV": {"r²SCAN": 0.55, "r²SCAN+rVV10": 0.53, "PBEsol": 0.32}, "mean_from_the_free_atom_eV": {"r²SCAN": -3.54, "r²SCAN+rVV10": -3.91, "PBEsol": -4.12, "HSE06": -2.77, "DD-PBE0": -2.96}, "r²SCAN_lowest_sites": {"cell 1": {"from_its_crystal_eV": 0.84, "charge_correction_in_that_eV": 0.45, "film's_bonds_changed": {"broken": {"As–Se": 2}, "made": {"Se–Se": 1}}, "neighbours_Å": "As 2.42, Se 2.51, Se 2.54, Se 2.55, Se 3.13", "guest's_Bader_charge_e": 0.09, "cell's_moment_μB": 0, "lowest_empty_level": {"over_the_film's_valence_edge_eV": 0.72, "share_on_the_guest": 0.18}, "atoms_within_3.6_Å_of_the_guest_xyz": "As 0.61 1.99 1.23; Se 2.00 0.37 -1.46; Se -1.39 -2.05 -0.59; Se -1.67 1.41 1.31; Se 1.75 -2.07 1.57; As -1.01 2.09 -2.54; Se 0.75 0.90 3.38"}, "cell 2": {"from_its_crystal_eV": 0.27, "charge_correction_in_that_eV": 0.43, "film's_bonds_changed": {"broken": {"As–Se": 1}}, "neighbours_Å": "As 2.37, Se 2.46, Se 2.51, Se 2.52", "guest's_Bader_charge_e": 0.15, "cell's_moment_μB": 0, "atoms_within_3.6_Å_of_the_guest_xyz": "As -1.33 -1.72 0.95; Se 0.79 0.36 2.30; Se 1.10 1.87 -1.27; Se -1.09 -0.31 -2.25; As -1.24 2.08 -2.04; Se 2.31 -2.09 -0.98; As 1.34 0.14 -3.02"}}}}, "doubts": ["Some of these results are doubtful; see the notes after them."], "notes_on_the_results": {"doubts": ["At charge −1 in cell 1, the guest binds to or undoes a flaw of the cell's own (As with 4 bonds), which may hold some of the charge, and may be rarer in a real film.", "At charge −1 in cell 2, in r²SCAN, r²SCAN+rVV10 and PBEsol, an electron lies in the film, away from the guest.", "At charge −1 in cell 2, in HSE06 and DD-PBE0, much of the spin lies in the film, away from the guest.", "At charge −1 in cell 2, the guest binds to or undoes a flaw of the cell's own (Se with 1 bonds, Se with 3 bonds), which may hold some of the charge, and may be rarer in a real film.", "At charge 0 in cell 1, the guest binds to or undoes a flaw of the cell's own (As with 4 bonds), which may hold some of the charge, and may be rarer in a real film.", "At charge 0 in cell 2, the guest binds to or undoes a flaw of the cell's own (Se with 1 bonds, Se with 3 bonds), which may hold some of the charge, and may be rarer in a real film.", "At charge +1 in cell 2, the guest binds to or undoes a flaw of the cell's own (Se with 1 bonds, Se with 3 bonds), which may hold some of the charge, and may be rarer in a real film.", "At charge +2 in cell 1, the guest binds to or undoes a flaw of the cell's own (As with 4 bonds), which may hold some of the charge, and may be rarer in a real film.", "At charge +2 in cell 2, the guest binds to or undoes a flaw of the cell's own (Se with 1 bonds), which may hold some of the charge, and may be rarer in a real film."]}, "run_times": ["the guest's starting places, by geometry alone, 2 runs: 9 to 18 s each on 4 vCPUs (AMD EPYC 9755).", "relaxations with a learned potential, and not DFT, 16 runs (106 atoms): 3 to 26 s each on one shared H100.", "relaxations at each charge, in r²SCAN at the searches' cutoff, in our DFT code, 2 runs (106 atoms): 179 to 184 s each on one H100.", "single points in r²SCAN, then r²SCAN+rVV10, then PBEsol, with the search for lower states, in our DFT code, 10 runs (105 to 106 atoms): 141 to 1,574 s each on 8 vCPUs (AMD EPYC, AMD EPYC 9755).", "single points in HSE06, then DD-PBE0, with the search for lower states, in our DFT code, 2 runs (105 atoms): 23 to 62 s each on one H200.", "single points in HSE06, then DD-PBE0, with the search for lower states, in our DFT code, 8 runs (106 atoms): 46 to 92 s each on one H100.", "relaxations of the film with the guest taken out, in r²SCAN at the searches' cutoff, in our DFT code, 2 runs (105 atoms): 584 to 787 s each on 4 vCPUs (AMD EPYC 9755).", "single points in r²SCAN, with the search for lower states, in our DFT code (105 atoms): 363 s on 8 vCPUs (AMD EPYC 9755).", "the free atom in r²SCAN, in our DFT code (1 atoms): 465 s on 8 vCPUs (AMD EPYC).", "the free atom in r²SCAN+rVV10, in our DFT code (1 atoms): 400 s on 8 vCPUs (AMD EPYC).", "the free atom in PBEsol, in our DFT code (1 atoms): 123 s on 8 vCPUs (AMD EPYC).", "the free atom in HSE06, in our DFT code (1 atoms): 120 s on 8 vCPUs (AMD EPYC).", "the free atom in DD-PBE0, in our DFT code (1 atoms): 79 s on 8 vCPUs (AMD EPYC 9755).", "the guest's own crystal, relaxed in r²SCAN, in our DFT code (1 atoms): 10 s on 8 vCPUs (AMD EPYC).", "the guest's own crystal, relaxed in r²SCAN+rVV10, in our DFT code (1 atoms): 13 s on 8 vCPUs (AMD EPYC).", "the guest's own crystal, relaxed in PBEsol, in our DFT code (1 atoms): 11 s on 8 vCPUs (AMD EPYC)."]}